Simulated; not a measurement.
{"formula": "TaNbNi4Ir2", "space_group": "Amm2", "property": "Bader charges", "method": {"name": "r²SCAN, with Bader's analysis of the density", "program": "our DFT code", "known_error": "In our tests on over 100 crystals, our DFT code's and VASP's mean charges of an element differed by 0.01 e in the median, and by about 0.3 e at most, in perchlorates, where our DFT code's match a calculation with all the electrons."}, "notes": ["Sites are numbered by element in the order of the structure's list, and are given only where an element's atoms differ by 0.05 e or more.", "A Bader charge is not an oxidation state: in a salt it's usually smaller, and in an alloy it also counts how the atoms share the space.", "Our own script averages the atoms' charges, and gives any maximum of the density on a bond between two like atoms of a non-metal or metalloid to those atoms.", "Electrons between the atoms, as in an electride, count as an atom's unless the density has a maximum there.", "The values leave out spin–orbit coupling."], "values": {"mean_charges_e": {"Ta": 1.53, "Nb": 1.47, "Ni": -0.25, "Ir": -1.0}, "charges_of_unlike_sites_e": {"Ni1": -0.22, "Ni2": -0.21, "Ni3": -0.28}, "mean_basin_volumes_Å3": {"Ta": 12.2, "Nb": 11.9, "Ni": 11.6, "Ir": 17.2}}, "structure": {"cell": {"a": 4.263, "b": 5.408, "c": 9.107}, "sites": [["Ta", "2a", 0, 0, 0], ["Nb", "2b", 0.5, 0, 0.3288], ["Ni", "2a", 0, 0, 0.4992], ["Ni", "2b", 0.5, 0, 0.8259], ["Ni", "4e", 0.5, 0.2392, 0.5759], ["Ir", "4d", 0, 0.2403, 0.743]], "relaxed_in": "r²SCAN", "starting_structure": "a calculated one, made by putting other elements into a structure from the Materials Project or the Crystallography Open Database and relaxing it with the learned potential PET-OMat"}, "ground_state": {"method": "r²SCAN", "program": "our DFT code", "energy_above_hull_meV_per_atom": 15, "magnetic_order": "none"}, "run_times": {"this_property": ["Our DFT code, r²SCAN single point with Bader charges (8 atoms, 864 k-points): 61 s on 4 vCPUs (AMD EPYC)."]}}